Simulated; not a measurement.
{"material": "amorphous SiO₂/largely crystalline HfO₂ with an oxide layer of Dy, at 10.9×10¹⁴ cations/cm²", "family": "thinner and thicker dipole layers between amorphous silica and largely crystalline hafnia", "design": {"dopant": "Dy", "codopant": null, "share": 50, "cations": 12}, "added_cations_1e14_per_cm2": {"Dy": 10.88}, "method": "Learned potentials made this structure. NEP89 quenched the two films, and PET-MAD relaxed them, and then, with every mass set to 25 u, melted the middle of the stack at 5000 K, held it at 3200 K for 4.5 ps, cooled it to 1400 K in 9 ps and then to 100 K, and relaxed it. r²SCAN in our DFT code at 500 eV (PAW, Γ point, dipole correction) then relaxed it for up to 12 steps, towards 0.12 eV/Å. Atoms tagged 0 stayed where the potentials put them, and those tagged 2 moved as one body. The undoped stacks' and crystalline oxides' values were calculated beforehand in our DFT code, with the same PAW files. A threshold shift is the vacuum step of a blank, which is the same stack with a layer of HfO₂, less this stack's. The learned potential is poor for open 4f shells, so it melted Y in place of Dy, and only the DFT relaxation tells the two apart. There Dy is trivalent, with its 4f electrons held in the core, so their levels are left out of the gap. The blank's layer has as many cations as this one. What HSE06 adds to the blank is taken from a blank with eight. No cell was tested for whether bonds still join the silica to the hafnia.", "check_against_measurements": "At this dose the method failed its check. With La, Al and Y, mean shifts from the blank were 0.37 V off, where predicting no shift gives 0.29, though the three came out in the measured order. From the stack with no layer, which wasn't the check's zero, they were 0.20 V off. The measured values were interpolated or scaled from other doses, and the other elements and quantities are unchecked at this one. Measured with Dy alone, in other stacks: about −0.25 V from a 1 nm cap, of which an unknown share reached the interface (Van Elshocht et al., Journal of Vacuum Science and Technology B 27, 209, 2009).", "limits": "There is no silicon channel, gate metal or fixed charge, and the layer was put at the interface by hand. The potentials have no explicit long-range electrostatics. PET-MAD's energies favour large dipoles more than r²SCAN's do, so it probably exaggerates differences between layers. The slab's free faces can set its gap. The melt's height is fixed by an assumed volume for each oxide, which the added thickness mostly repeats.", "note": "This is one small glass. Its step scatters from glass to glass by 0.6 to 1.2 V, depending on the layer, so only the mean of many is a prediction. A state's shares are as our DFT code divides it among the atoms, and another division would give other shares.", "caution": "Some of these results are doubtful; see the notes after them.", "zero_of_the_shifts": "The blank only adds HfO₂ to HfO₂, which should shift nothing, yet its vacuum step lies 0.41 ± 0.05 V from that of the stack with no layer, for an unknown cause. So the zero of these shifts is unsure by about that much, and those from the blank were mostly more negative than the measured ones.", "threshold_shift_of_all_cells_V": {"mean": -0.648, "standard_error": 0.07, "cells": 127, "mean_from_the_stack_with_no_layer": -0.243}, "r2SCAN": {"vacuum_step_hafnia_less_silica_eV": -0.474, "slab_gap_eV": 4.345, "highest_filled_state_shares": {"Si": 0.0, "O": 0.95, "Hf": 0.01, "Dy": 0.03}, "lowest_empty_state_shares": {"Si": 0.0, "O": 0.39, "Hf": 0.61, "Dy": 0.0}, "threshold_shift_V": -1.131, "largest_force_left_eV_per_angstrom": 0.088, "dopants": {"Dy": {"effective_coordination_number": 5.01, "oxygen_bond_angstrom": 2.256, "share_of_its_oxygens_on_Si": 0.54, "share_of_its_oxygens_on_Hf": 0.44}}, "Si_O_Si_bridges": 37, "oxygens_on_one_Si": 22, "O_O_bonds": 0}, "structure_from_the_learned_potentials": {"cell_angstrom": [10.5, 10.5, 30.0], "elements": "Si Si Si O Si O Si O O O O Si Si Si Si O O Si O Si Si O O Si O Si O O Si O O Si O Si O Si Si O Si Si Si O O O O O O O O Si O O O O Si O O O O O O O O O O O O O O O O O O Hf Hf O O O O O O O O O Hf O O O O O O O O Hf O O O Hf O Hf O O Hf O Hf Hf Hf O O O Hf O O Hf Hf O O Hf O O Hf Hf O O O Hf Hf O O Hf Hf O Hf O O O O Hf Hf O O Hf O O Dy O Dy O Dy O O Dy O Dy O O Dy Dy O O Dy Dy O O O Dy O Dy O Dy O O O O", "tags": "101111000111011101011101101001101000010001110000010101001001000001010111211112112111222122212111221211221122222222112222112121111211212112121221111111111111111111111111111111", "positions_angstrom": [[4.492, 6.912, 10.466], [4.583, 10.281, 5.945], [8.631, 8.048, 11.866], [6.169, 0.128, 10.381], [8.109, 2.455, 14.448], [8.019, 3.816, 9.956], [7.96, 3.932, 8.331], [3.571, 0.845, 5.188], [2.392, 4.998, 7.45], [1.407, 6.696, 18.563], [5.797, 6.782, 9.51], [1.732, 10.162, 10.33], [2.43, 1.911, 5.704], [3.122, 1.804, 14.947], [4.117, 5.672, 13.293], [2.89, 0.592, 9.623], [4.439, 0.126, 7.548], [2.836, 7.085, 17.891], [9.932, 1.533, 7.204], [10.035, 1.93, 10.63], [5.817, 9.492, 11.428], [7.078, 8.564, 11.79], [4.771, 2.489, 8.726], [5.481, 1.448, 13.108], [2.919, 6.757, 13.637], [3.667, 1.329, 8.35], [3.193, 6.519, 9.559], [2.744, 3.464, 5.276], [8.448, 7.494, 6.502], [2.094, 9.463, 11.723], [4.767, 1.778, 14.547], [3.612, 7.319, 6.232], [2.614, 8.675, 17.563], [7.721, 10.218, 5.764], [0.664, 5.128, 5.584], [2.115, 6.365, 8.281], [6.062, 6.389, 7.971], [9.31, 2.033, 12.059], [2.249, 4.91, 5.825], [8.604, 1.15, 8.057], [9.87, 1.815, 5.6], [3.162, 0.342, 15.7], [4.572, 8.437, 11.102], [4.605, 5.906, 11.737], [9.361, 3.34, 5.262], [0.924, 1.578, 5.135], [7.606, 2.42, 7.872], [9.434, 7.773, 7.78], [8.337, 8.736, 5.462], [10.33, 7.977, 9.125], [4.711, 6.505, 7.111], [3.352, 4.267, 13.398], [7.852, 10.403, 7.376], [7.04, 1.66, 13.485], [9.651, 4.77, 6.006], [9.295, 4.494, 7.579], [0.708, 6.588, 9.06], [6.132, 10.405, 5.419], [3.072, 6.178, 5.176], [5.275, 5.626, 14.424], [4.128, 8.732, 5.646], [7.008, 7.414, 7.196], [8.808, 6.131, 5.672], [6.715, 4.896, 7.96], [2.352, 7.602, 7.242], [5.821, 5.255, 17.477], [8.712, 0.802, 5.02], [8.722, 6.514, 12.275], [2.51, 1.845, 7.332], [9.022, 1.124, 9.606], [9.351, 8.178, 10.387], [0.349, 3.305, 10.435], [8.507, 1.547, 24.906], [5.459, 5.354, 19.537], [8.285, 10.401, 20.895], [7.57, 2.347, 18.924], [4.823, 8.427, 14.9], [8.476, 3.298, 22.952], [4.23, 10.444, 19.223], [2.011, 1.717, 20.732], [0.822, 8.533, 24.98], [4.325, 8.773, 21.269], [7.685, 10.071, 16.059], [7.184, 4.732, 20.432], [4.631, 5.035, 23.436], [8.51, 8.539, 24.916], [8.474, 10.286, 22.96], [9.994, 3.082, 19.315], [5.751, 3.288, 23.14], [3.261, 1.539, 24.918], [8.479, 6.797, 22.95], [4.462, 4.95, 21.262], [0.506, 6.791, 23.15], [3.301, 3.348, 20.779], [3.039, 3.084, 15.908], [9.37, 6.42, 19.112], [3.262, 8.53, 24.906], [7.22, 6.788, 24.532], [5.555, 8.385, 17.46], [9.886, 5.043, 23.437], [6.517, 7.116, 20.05], [4.014, 6.876, 19.035], [7.215, 3.293, 24.532], [3.227, 6.768, 22.958], [8.33, 6.484, 20.832], [3.097, 10.398, 20.875], [9.887, 8.538, 23.449], [3.221, 10.292, 22.961], [3.222, 3.279, 22.952], [3.26, 5.026, 24.912], [9.887, 1.54, 23.444], [0.82, 1.541, 24.974], [0.817, 5.041, 24.97], [7.218, 10.29, 24.54], [5.248, 8.615, 19.446], [0.755, 4.335, 13.078], [0.499, 3.29, 23.154], [1.971, 10.286, 24.549], [6.071, 8.536, 24.964], [0.5, 10.288, 23.166], [5.492, 6.867, 16.021], [8.427, 3.131, 20.702], [6.066, 5.039, 24.961], [7.461, 2.886, 15.924], [8.507, 5.047, 24.903], [1.471, 9.977, 16.602], [5.802, 1.447, 19.55], [9.311, 9.065, 12.98], [4.46, 1.56, 21.259], [1.97, 6.782, 24.543], [0.335, 4.905, 18.82], [1.368, 9.847, 19.997], [4.63, 1.54, 23.442], [9.186, 8.456, 21.079], [6.068, 1.546, 24.965], [5.691, 1.346, 17.472], [9.347, 10.5, 19.161], [4.638, 8.534, 23.439], [0.467, 1.27, 19.557], [5.746, 10.289, 23.155], [4.757, 3.318, 19.191], [1.971, 3.286, 24.541], [5.752, 6.785, 23.141], [7.128, 1.586, 21.216], [9.389, 4.503, 11.966], [2.031, 4.236, 19.598], [8.721, 5.131, 15.795], [9.624, 4.95, 21.29], [3.101, 8.918, 13.596], [0.105, 4.561, 16.908], [7.501, 6.932, 15.774], [1.582, 5.253, 14.976], [10.231, 6.455, 15.051], [2.178, 3.202, 12.017], [0.712, 0.823, 10.969], [3.256, 6.293, 16.54], [6.264, 2.231, 10.161], [10.459, 8.392, 19.094], [4.954, 2.356, 11.909], [6.722, 9.994, 19.722], [8.556, 1.157, 17.188], [0.042, 0.412, 13.235], [0.697, 1.068, 17.546], [8.472, 3.939, 13.898], [2.14, 1.648, 13.64], [9.116, 8.381, 15.221], [9.37, 1.493, 14.842], [5.527, 10.112, 16.153], [10.274, 8.956, 17.008], [5.197, 3.286, 16.715], [9.713, 1.43, 21.296], [0.898, 9.244, 9.249], [1.082, 9.534, 14.668], [5.198, 10.324, 12.794]]}, "structure_after_r2SCAN": {"cell_angstrom": [10.5, 10.5, 30.0], "elements": "Si Si Si O Si O Si O O O O Si Si Si Si O O Si O Si Si O O Si O Si O O Si O O Si O Si O Si Si O Si Si Si O O O O O O O O Si O O O O Si O O O O O O O O O O O O O O O O O O Hf Hf O O O O O O O O O Hf O O O O O O O O Hf O O O Hf O Hf O O Hf O Hf Hf Hf O O O Hf O O Hf Hf O O Hf O O Hf Hf O O O Hf Hf O O Hf Hf O Hf O O O O Hf Hf O O Hf O O Dy O Dy O Dy O O Dy O Dy O O Dy Dy O O Dy Dy O O O Dy O Dy O Dy O O O O", "tags": "101111000111011101011101101001101000010001110000010101001001000001010111211112112111222122212111221211221122222222112222112121111211212112121221111111111111111111111111111111", "positions_angstrom": [[4.478, 6.759, 10.45], [4.583, 10.281, 5.945], [8.588, 7.975, 11.716], [6.04, -0.016, 10.309], [7.98, 2.288, 14.143], [7.997, 3.773, 9.951], [7.96, 3.932, 8.331], [3.571, 0.845, 5.188], [2.392, 4.998, 7.45], [1.235, 6.199, 18.259], [5.792, 6.759, 9.506], [1.701, 10.112, 10.22], [2.43, 1.911, 5.704], [2.994, 1.412, 14.752], [3.995, 5.309, 13.111], [2.852, 0.615, 9.606], [4.439, 0.126, 7.548], [2.655, 6.551, 17.547], [9.932, 1.533, 7.204], [9.979, 1.834, 10.574], [5.748, 9.332, 11.362], [7.02, 8.401, 11.624], [4.771, 2.489, 8.726], [5.319, 1.274, 12.912], [2.779, 6.372, 13.407], [3.667, 1.329, 8.35], [3.183, 6.464, 9.529], [2.744, 3.464, 5.276], [8.448, 7.494, 6.502], [2.045, 9.286, 11.524], [4.646, 1.544, 14.367], [3.612, 7.319, 6.232], [2.502, 8.132, 17.18], [7.721, 10.218, 5.764], [0.664, 5.128, 5.584], [2.115, 6.365, 8.281], [6.062, 6.389, 7.971], [9.261, 1.931, 11.99], [2.249, 4.91, 5.825], [8.604, 1.15, 8.057], [9.87, 1.815, 5.6], [3.09, -0.108, 15.37], [4.497, 8.246, 11.16], [4.576, 5.625, 11.594], [9.361, 3.34, 5.262], [0.924, 1.578, 5.135], [7.606, 2.42, 7.872], [9.434, 7.773, 7.78], [8.337, 8.736, 5.462], [10.353, 7.986, 9.074], [4.711, 6.505, 7.111], [3.267, 3.894, 13.2], [7.852, 10.403, 7.376], [6.886, 1.644, 13.082], [9.651, 4.77, 6.006], [9.295, 4.494, 7.579], [0.713, 6.592, 9.059], [6.132, 10.405, 5.419], [3.072, 6.178, 5.176], [5.193, 5.176, 14.186], [4.128, 8.732, 5.646], [7.008, 7.414, 7.196], [8.808, 6.131, 5.672], [6.715, 4.896, 7.96], [2.352, 7.602, 7.242], [5.762, 4.829, 17.153], [8.712, 0.802, 5.02], [8.758, 6.466, 12.171], [2.51, 1.845, 7.332], [8.937, 1.015, 9.603], [9.362, 8.204, 10.304], [0.289, 3.173, 10.27], [8.27, 1.008, 24.464], [5.285, 4.868, 19.181], [8.093, 9.882, 20.457], [7.33, 1.948, 18.517], [4.736, 7.949, 14.529], [8.24, 2.759, 22.509], [4.022, 9.955, 18.792], [1.812, 1.2, 20.309], [0.586, 7.994, 24.537], [4.1, 8.258, 20.827], [7.632, 9.679, 15.634], [6.982, 4.246, 20.101], [4.395, 4.496, 22.993], [8.274, 8.0, 24.473], [8.237, 9.747, 22.517], [9.772, 2.551, 18.874], [5.514, 2.75, 22.697], [3.024, 1.001, 24.476], [8.243, 6.258, 22.508], [4.247, 4.427, 20.853], [0.27, 6.253, 22.708], [3.124, 2.81, 20.364], [2.85, 2.648, 15.749], [9.112, 5.924, 18.632], [3.026, 7.991, 24.464], [6.984, 6.249, 24.09], [5.431, 8.017, 17.058], [9.65, 4.504, 22.995], [6.33, 6.638, 19.653], [3.868, 6.371, 18.65], [6.979, 2.754, 24.09], [2.991, 6.23, 22.516], [8.122, 5.986, 20.39], [2.887, 9.885, 20.437], [9.65, 7.999, 23.006], [2.985, 9.753, 22.519], [2.986, 2.741, 22.51], [3.024, 4.487, 24.47], [9.651, 1.002, 23.002], [0.584, 1.002, 24.532], [0.581, 4.502, 24.528], [6.982, 9.751, 24.098], [5.052, 8.136, 19.025], [0.718, 3.974, 12.892], [0.262, 2.752, 22.711], [1.735, 9.748, 24.107], [5.835, 7.997, 24.521], [0.264, 9.749, 22.724], [5.426, 6.444, 15.73], [8.215, 2.621, 20.272], [5.829, 4.5, 24.519], [7.273, 2.583, 15.614], [8.271, 4.508, 24.46], [1.38, 9.509, 16.308], [5.604, 0.932, 19.131], [9.205, 8.996, 12.824], [4.261, 1.025, 20.83], [1.734, 6.244, 24.1], [0.137, 4.412, 18.572], [1.175, 9.347, 19.516], [4.394, 1.001, 22.999], [8.999, 7.943, 20.654], [5.832, 1.007, 24.522], [5.588, 0.853, 17.061], [9.142, 10.019, 18.721], [4.402, 7.995, 22.997], [0.27, 0.774, 19.136], [5.51, 9.751, 22.713], [4.569, 2.825, 18.769], [1.734, 2.748, 24.098], [5.516, 6.246, 22.699], [6.931, 1.062, 20.77], [9.388, 4.418, 11.892], [1.83, 3.733, 19.274], [8.585, 4.79, 15.732], [9.469, 4.441, 20.792], [2.964, 8.519, 13.362], [-0.002, 4.081, 16.653], [7.399, 6.596, 15.491], [1.448, 4.758, 14.839], [10.114, 6.001, 14.844], [2.139, 2.846, 11.787], [0.666, 0.727, 10.909], [3.092, 5.729, 16.23], [6.26, 2.11, 10.158], [10.255, 7.882, 18.684], [4.682, 2.086, 11.699], [6.526, 9.493, 19.306], [8.382, 0.796, 16.801], [-0.03, 0.246, 13.129], [0.55, 0.62, 17.136], [8.376, 3.799, 13.728], [2.034, 1.329, 13.44], [9.058, 7.952, 14.863], [9.194, 1.294, 14.595], [5.486, 9.681, 15.665], [10.192, 8.484, 16.645], [5.073, 2.865, 16.414], [9.506, 0.913, 20.867], [0.882, 9.272, 9.079], [0.973, 9.162, 14.386], [5.179, 10.123, 12.751]]}, "notes_on_the_results": {"known_limit": "Where our DFT code holds a lanthanide's 4f shell in the core, it uses pslibrary's PAW files with an added f projector. That projector was set by agreement with VASP, so a repeat in VASP isn't wholly independent. "}, "run_times": ["melt and quench of 2 cells with the learned potential PET-MAD, 64 runs (174 atoms): 2,479 to 5,408 s each on 4 vCPUs (AMD EPYC, Intel Xeon).", "r²SCAN relaxation in our DFT code, 127 runs (174 atoms): 151 to 1,354 s each on 16 vCPUs (AMD EPYC, Intel Xeon).", "HSE06 single point in our DFT code, 4 runs (174 atoms): 646 to 1,273 s each on 16 vCPUs (AMD EPYC, Intel Xeon)."]}